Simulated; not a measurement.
{"formula": "C13H13NO5", "space_group": "Pc", "property": "band gap", "method": {"name": "HSE06, without phonons or spin–orbit coupling, but for the values that name the coupling", "program": "dft", "known_error": ""}, "notes": ["HSE06's band edges were sought on its k-mesh, at points where the ground state's bands lie at or near their edges, and where its own levels pointed to a narrower gap. So a place that symmetry doesn't fix is usually taken from those bands, and is only rough.", "Coordinates of k are in the reciprocal axes of the conventional cell."], "caution": "The crystal's structure or ground state is in some doubt; see the notes after the results.", "values": {"band_gap_eV": 3.65, "gap_type": "indirect", "valence_top_at": "zone-boundary point k = (0, 0.5, 0)", "conduction_bottom_at": "Γ", "least_direct_gap_eV": 3.69, "least_direct_gap_at": "near k = (0, 0.1, 0)", "band_gap_with_spin_orbit_eV": 3.65}, "structure": {"cell": {"a": 10.036, "b": 7.665, "c": 7.868, "beta": 104.34}, "sites": [["C", "2a", 0, 0.0514, 0], ["C", "2a", 0.0387, 0.1237, 0.4817], ["C", "2a", 0.0584, 0.3527, 0.0849], ["C", "2a", 0.1022, 0.1801, 0.0671], ["C", "2a", 0.1753, 0.1682, 0.5296], ["C", "2a", 0.2413, 0.1296, 0.1166], ["C", "2a", 0.2763, 0.0413, 0.598], ["C", "2a", 0.5934, 0.2204, 0.0246], ["C", "2a", 0.6183, 0.2994, 0.7221], ["C", "2a", 0.6448, 0.251, 0.2186], ["C", "2a", 0.6796, 0.3184, 0.9214], ["C", "2a", 0.8622, 0.1027, 0.9546], ["C", "2a", 0.9222, 0.3931, 1.0373], ["H", "2a", 0.1336, 0.4508, 0.1426], ["H", "2a", 0.2068, 0.3009, 0.5124], ["H", "2a", 0.3182, 0.2269, 0.1711], ["H", "2a", 0.3833, 0.0805, 0.6361], ["H", "2a", 0.3897, 0.4564, 0.7862], ["H", "2a", 0.3924, 0.4446, 0.4557], ["H", "2a", 0.487, 0.2662, 0.9827], ["H", "2a", 0.5904, 0.0801, 1], ["H", "2a", 0.6125, 0.199, 0.4446], ["H", "2a", 0.6776, 0.4567, 0.9517], ["H", "2a", 0.7802, 0.0109, 0.9051], ["H", "2a", 0.8812, 0.5215, 1.0488], ["H", "2a", 0.9595, 0.2187, 0.4274], ["O", "2a", 0.33, 0.5058, 0.3599], ["O", "2a", 0.5061, 0.3753, 0.6641], ["O", "2a", 0.5695, 0.1744, 0.3122], ["O", "2a", 0.683, 0.2101, 0.635], ["O", "2a", 0.7478, 0.3363, 0.2828], ["N", "2a", 0.8259, 0.2672, 0.9725]], "relaxed_in": "r²SCAN+rVV10", "starting_structure": "a measured one from the Crystallography Open Database"}, "ground_state": {"method": "r²SCAN+rVV10", "program": "dft", "energy_above_hull_meV_per_atom": 173, "band_gap_eV": 2.96, "magnetic_order": "none"}, "notes_on_the_results": {"notes": ["Spin–orbit coupling doesn't change the gap in r²SCAN on this structure, and so is taken not to change HSE06's.", "The remaining notes are on the crystal's structure and ground state.", "The crystal's relaxation moved far from the starting structure.", "Its volume ends 6% smaller than in the measured structure from which it began. The calculation leaves out thermal and zero-point expansion."]}, "run_times": {"this_property": ["HSE06 single point with band energies (64 atoms, 18 k-points, bands at 7 k-points): 73 s on 32 vCPUs (Intel Xeon).", "r²SCAN single point, 2 runs (64 atoms): 6 s (18 k-points) and 14 s (72 k-points) on 16 vCPUs (AMD EPYC).", "r²SCAN single point with band energies, 3 runs (64 atoms, 18 k-points): from 7 s (bands at 8 k-points) to 97 s (bands at 69 k-points) on 16 vCPUs, summing to 2.1 min.", "r²SCAN+SOC single point with band energies (64 atoms, 18 k-points, with a search for the band edges over many further k-points): 4.5 min on 16 vCPUs (Intel Xeon).", "Together these used 2.5 vCPU-hours.", "Of these, the runs added for a study of the band edges with spin–orbit coupling (methods run: r²SCAN, r²SCAN+SOC) used 1.8 vCPU-hours.", "A calculation may also rest on runs that weren't added for it."]}}